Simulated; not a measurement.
{"formula": "Ag2VO2(AsO4)", "space_group": "P-1", "property": "point defect", "of": {"defect": "V vacancy"}, "method": {"name": "HSE06 supercell at one k-point, with the atoms held where r²SCAN left them after a search in PBEsol, and corrected for its size", "program": "VASP 6.6.1, with our DFT code for the band gap and the permittivities, and pydefect 0.10.1 for the correction"}, "notes": ["Charges from +3 to −5 were calculated, in a supercell of 100 atoms whose images lie 9.8 Å apart. There, at one mean-value k-point, away from Γ, VASP relaxed 74 defect structures with PBEsol, and then, with r²SCAN, the best at each charge that the defect held. A relaxation stops, often at its first step in the second functional, once it is predicted to gain under 4 meV more in the first or 8 meV in the second, and that gain is counted. One that runs out of steps may have up to 50 meV left. The size correction (after Kumagai and Oba) uses a static permittivity of 9 to 27 by axis.", "The remaining notes are on the crystal's structure and ground state.", "r²SCAN puts Cu's and Ag's filled d levels too high, so such a compound's gap is typically 0.8 to 1.5 eV too narrow, and can close."], "caution": "Some of these results are doubtful; see the notes after them.", "values": {"stable_charges": null, "transition_levels": null}, "structure": {"cell": {"a": 6.424, "b": 6.376, "c": 7.098, "alpha": 92.69, "beta": 115.85, "gamma": 89.47}, "sites": [["Ag", "2i", 0.1098, 0.3851, 0.2106], ["Ag", "2i", 0.3136, 0.5956, 0.6514], ["V", "2i", 0.1196, 0.08, 0.7296], ["As", "2i", 0.3461, 0.8504, 0.1906], ["O", "2i", 0.0022, 0.7952, 0.4999], ["O", "2i", 0.1653, 0.9966, 0.2579], ["O", "2i", 0.2103, 0.2685, 0.9083], ["O", "2i", 0.2259, 0.8114, 0.926], ["O", "2i", 0.3963, 0.6191, 0.3075], ["O", "2i", 0.4075, 0.0053, 0.7201]], "relaxed_in": "r²SCAN", "starting_structure": "a calculated one from the Materials Project"}, "ground_state": {"method": "r²SCAN", "program": "our DFT code", "energy_above_hull_meV_per_atom": 1, "magnetic_order": "none"}, "notes_on_the_results": {"notes": ["VASP then ran HSE06 on eight of the defect's structures and on the perfect cell, with the atoms held. Those are the states that were stable in r²SCAN or might become so, and the hybrid hasn't tested any other charge. The valence-band top is the perfect cell's highest level, moved by r²SCAN's step from its k-point to the true top, and the gap of 2.9 eV is HSE06's by our DFT code.", "Its levels in HSE06 aren't settled, since not every run finished soundly.", "Counting from the valence-band top, the study from r²SCAN's energies, in the same gap, has (+1/0) at 0.09 eV; (0/−1) at 1.31 eV; (−1/−3) at 2.00 eV; (−3/−4) at 2.04 eV; (−4/−5) at 2.33 eV.", "These further numbers aren't settled. By HSE06's own states, at 0, −1, −2, −3, −4 and −5, (0/−1) lies 0.75 eV above the valence-band top, (−1/−4) lies 0.86 eV below the conduction-band bottom and (−4/−5) lies 0.39 eV below the conduction-band bottom.", "The remaining notes are on the crystal's structure and ground state.", "The crystal's relaxation moved far from the starting structure."], "on_the_method": {"known_error": "This sort of defect wasn't checked systematically, but donors' levels deeper than 0.1 eV were 0.3 eV from measured ones on average, and anion vacancies' 0.5 eV."}}, "run_times": {"this_property": ["Our DFT code, r²SCAN single point (20 atoms, 36 k-points): 11 s on 4 vCPUs (AMD EPYC).", "Our DFT code, HSE06 single point with band energies (20 atoms, 36 k-points, bands at 8 k-points): 3.4 min on 16 vCPUs (AMD EPYC).", "Our DFT code, r²SCAN single point with band energies (20 atoms, 72 k-points, bands at 4 k-points): 10 s on 16 vCPUs (AMD EPYC).", "Our DFT code, r²SCAN DFPT Γ-point phonons, permittivity and Born charges with their ground state (20 atoms, 72 k-points, further k-points of its own for the field's response): 2.2 min on 16 vCPUs (AMD EPYC).", "Our DFT code, r²SCAN DFPT Γ-point phonons with their ground state (20 atoms, 240 k-points): 4.2 min on 16 vCPUs (AMD EPYC).", "pydefect, finite-size charge corrections, 99 runs: 2 to 15 s each on 4 vCPUs (AMD EPYC), summing to 5.3 min.", "Its runs, timed or not, include those on the perfect crystal, and the semilocal search for the defect's structures."]}}